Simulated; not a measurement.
{"formula": "TlSn2VCl8", "space_group": "P-1", "property": "magnetic ordering temperature, exchange couplings and magnons", "method": {"name": "r²SCAN+U+rVV10 (U = 1 eV on V) fit to collinear orders' energies, with a classical Monte Carlo", "program": "The DFT code and UppASD 6.0.2", "known_error": "On oxides and fluorides with a U it was mostly too low, and came within a quarter of the measured ordering temperature for 7 of 9 in our first test but only 1 of 11 in a second, where it gave 0.1 to 2 times the measured one, and it was far too high for a ferromagnetic iodide."}, "notes": ["These values belong to the calculated collinear order, which may well not be the real one, and another order would have others.", "The couplings are from the energies of collinear orders, with the relaxed crystal held. 14 runs were made, in cells of up to 24 atoms. The k-meshes have 16 to 20 points.", "The model leaves out anisotropy, which can hold a collinear order against a small gain.", "The Curie–Weiss temperature is much rougher than an ordering temperature, and can have the wrong sign where couplings compete.", "A coupling's neighbours are the number of such pairs that an atom of its first site has, on average.", "With the same couplings, quantum spins S would have mean-field and Curie–Weiss temperatures (S + 1)/S times as large as these classical ones.", "With a U the couplings and magnons may still be too strong. Classical spins order too low, which can hide that in the temperature.", "The values leave out spin–orbit coupling.", "The remaining notes are on the crystal's structure and ground state.", "In our tests on five chlorides and bromides, the gap in r²SCAN with a U was up to 1.5 eV too narrow.", "r²SCAN+U+rVV10 can choose the wrong magnetic order, or give one to a crystal that really has none."], "caution": "Some of these results are doubtful; see the notes after them.", "structure": {"cell": {"a": 6.403, "b": 6.46, "c": 8.255, "alpha": 90.77, "beta": 108.57, "gamma": 97.22}, "sites": [["Tl", "1a", 0, 0, 0], ["Sn", "2i", 0.3625, 0.4553, 0.7318], ["V", "1b", 0, 0, 0.5], ["Cl", "2i", 0.0991, 0.7056, 0.3847], ["Cl", "2i", 0.2141, 0.2158, 0.3686], ["Cl", "2i", 0.2508, 0.5504, 0.9983], ["Cl", "2i", 0.3309, 0.0419, 0.7626]], "relaxed_in": "r²SCAN+U+rVV10 (U = 1 eV on V)", "starting_structure": "a calculated one from the Alexandria database"}, "values": {"curie_temperature_K": null, "mean_field_temperature_K": null, "curie_weiss_temperature_K": 0.65, "model_keeps_the_order": false, "magnon_bandwidth_meV": null, "mean_spins_with_what_they_induce_μB": {"V": 2.0}, "chief_couplings": [{"pair": "V–V", "distance_Å": 6.4, "neighbours": 2, "J_meV": 0.06}, {"pair": "V–V", "distance_Å": 6.46, "neighbours": 2, "J_meV": -0.11}, {"pair": "V–V", "distance_Å": 8.26, "neighbours": 2, "J_meV": 0.04}, {"pair": "V–V", "distance_Å": 8.5, "neighbours": 2, "J_meV": 0.1}]}, "ground_state": {"method": "r²SCAN+U+rVV10", "program": "dft", "energy_above_hull_meV_per_atom": 45, "magnetic_order": "ferromagnetic", "kind_of_order_is_decided_in_this_method": false}, "notes_on_the_results": {"notes": ["They are fitted to E = −Σ J e·e over pairs of unit vectors, so a positive J favours parallel spins. There are 5 couplings, out to 8.7 Å, which take in those of longer bonds. Of the couplings, 1 is too small to tell from none, and taken as none. The fit misses the energies by 0.01 meV per spin, where those energies span 0.50 meV per spin. One of the orders lies 0.11 meV per spin below the calculated order.", "All of one atom's couplings add up to: V +0.17 meV.", "Cooled in UppASD, the model ends in a spiral with a period of about 12 Å, 0.11 meV per spin below this order. That gain is 56.9% of the cooled state's energy. In that state the V–V pairs at 6.40 Å that are parallel in this order have a mean cosine of −0.50, and the V–V pairs at 6.46 Å that are parallel in this order have a mean cosine of −0.90.", "In a classical Monte Carlo (UppASD) the cooled state orders at 0.76 K, against 1.5 K in mean field. Since that state isn't the collinear order that was calculated, neither of its temperatures is given as a value.", "The remaining notes are on the crystal's structure and ground state.", "The crystal's relaxation moved far from the starting structure.", "The magnetic order is undecided, since the lowest states are too close to rank with confidence.", "The gap depends on the order: in r²SCAN+U+rVV10 and on the same k-points, another state, with opposed spins and no net moment, has a gap that is 0.13 eV wider."]}, "run_times": {"this_property": ["r²SCAN+U+rVV10 single point, 14 runs (24 atoms, spin-polarised): from 16 s to 26 s (both of those: 18 k-points) on 16 vCPUs (Intel Xeon), summing to 4.6 min.", "UppASD, classical Heisenberg Monte Carlo temperature scan with the model's ground state (1 spin and 4 couplings per cell, supercells of some thousands of spins): 31 s on 16 vCPUs (AMD EPYC).", "Together these used 82 vCPU-minutes."]}}